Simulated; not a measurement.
{"material": "amorphous Al₀.₉Mg₀.₁O₁.₄₅ on monolayer MoSe₂", "family": "amorphous insulators on monolayer channels", "design": {"channel": "MoSe2", "host": "Al", "guest": "Mg", "share": 0.1, "nitrogen": 0}, "what": "one periodic stack of amorphous Al₀.₉Mg₀.₁O₁.₄₅ and monolayer MoSe₂, with two interfaces", "formula": "Al54Mg6Mo12H8O91Se24", "method": "A stack is periodic, with one perfect trigonal prismatic sheet of 12 formula units between the two faces of a film of the insulator. The film was melted and quenched alone by the learned potential PET-MAD, with every mass set to 25 u, and four hydrogens on each face, which extra anions balance (two H₂O in an oxide). Restraints kept it within 21 Å, the anions apart, and each hydrogen on an anion near its face. That potential, with D3's dispersion, laid the sheet on the film and set the stack's height. Then r²SCAN+rVV10 relaxed its atoms for up to about eight steps at Γ, and r²SCAN at one other k-point lined up the sheet and the film's middle by the potentials at their atoms. The insulator's edges are medians over 6 cells of the glass alone, which PET-MAD quenched and r²SCAN relaxed. They are from PBE0 with 1/ε∞ of exact exchange, in one snapshot of PET-MAD's zero-point and 300 K vibrations. The sheet is cut from the 2H crystal, as r²SCAN+rVV10 relaxes that. Its edges are the free sheet's in HSE06, each moved as spin–orbit coupling moves r²SCAN's. The code is our DFT code, but for the crystal, the spin–orbit shifts and the glass's ε∞, which are VASP's.", "check_against_measurements": {"summary": "This method failed its check, against 20 barriers for holes by photoemission on MoS₂ and WS₂ of one or more layers. A change of insulator was 1.31 eV off (root mean square), where 0.5 was allowed and predicting no change gives 1.28. The values were 1.0 eV off, and the worst, one each of TiO₂ and ZnO, 2.5 eV. Three changes of channel on silica were 0.95 eV off, against 0.57. Six conduction edges by internal photoemission were from 0.4 eV too low to 1.4 eV too high. These figures are from before hydrogen was tethered to the anions in the melt. The channel's gap, which the barrier for electrons subtracts, is unchecked, as are the density, the permittivity and the bonds.", "properties": {}}, "caveats": ["The barriers rest on the dipoles of the film's faces, which the potential and the assumed amount of hydrogen set, and the standard errors leave that out. The potential feels no long-range field, and nothing keeps a film unpolarised. So a stack's barriers are for the film's middle, between faces whose own can differ by 2 eV. An insulator that is grown on a sheet may meet it quite differently, and its screening of the sheet's gap isn't included.", "A stack has a gap if r²SCAN gives it over 0.3 eV at its one k-point. The others are averaged in, and the mean is unsound if they are the majority.", "By our own rule, a cell is partly crystallised if its cations' strongest Bragg peak is over half a perfect crystal's. Glassy ones have 0.15 to 0.4 of it, and some lie between.", "The hybrid's gaps of these glasses can miss those of real films by about 2 eV either way. Silica's is 9.9 eV against a measured 8.9 (Afanas'ev and Stesmans, 2000).", "The quick quench leaves defects in some films, such as molecules of water, or silicon with under four anions."], "this_stack": {"electron_barrier_ev": 1.564, "hole_barrier_ev": 3.719, "r2scan_gap_at_one_k_point_ev": 1.981}, "mean_of_all_stacks": {"electron_barrier_ev": 1.892, "hole_barrier_ev": 3.392, "percent_with_a_gap": 100.0}, "partly_crystallised": false, "strongest_bragg_peak_of_the_cations": 0.165, "closest_pair_across_without_hydrogen": {"atoms": "Se–O", "angstrom": 2.89}, "hydrogens_on_no_anion": 0, "oxygens_with_two_or_more_hydrogens": 0, "quench_ps": 14.4, "structure_from_learned_potential": {"lattice_angstrom": [[11.46, 0.0, 0.0], [-5.73, 9.924, 0.0], [0.0, 0.0, 26.607]], "sites_fractional": [["Mo", 0.1736, 0.6864, 0.0514], ["Se", 0.8395, 0.3518, 0.9901], ["Se", 0.8406, 0.3515, 0.1147], ["Mo", 0.3404, 0.0195, 0.0514], ["Se", 0.0053, 0.6851, 0.9898], ["Se", 0.0079, 0.6859, 0.1144], ["Mo", 0.1732, 0.1855, 0.052], ["Se", 0.841, 0.8549, 0.9918], ["Se", 0.8404, 0.8526, 0.1145], ["Mo", 0.3413, 0.5185, 0.0518], ["Se", 0.0064, 0.1853, 0.9899], ["Se", 0.0077, 0.1865, 0.1145], ["Mo", 0.5068, 0.8519, 0.0519], ["Se", 0.1741, 0.5189, 0.9896], ["Se", 0.1743, 0.5199, 0.1129], ["Mo", 0.5061, 0.3504, 0.053], ["Se", 0.1729, 0.0186, 0.9896], ["Se", 0.1744, 0.0197, 0.1143], ["Mo", 0.6733, 0.6844, 0.0524], ["Se", 0.3413, 0.3517, 0.99], ["Se", 0.3391, 0.3518, 0.1146], ["Mo", 0.8401, 0.0209, 0.0528], ["Se", 0.5081, 0.6851, 0.9895], ["Se", 0.5071, 0.6851, 0.1139], ["Mo", 0.6734, 0.185, 0.0525], ["Se", 0.3406, 0.8523, 0.9893], ["Se", 0.3395, 0.8534, 0.1129], ["Mo", 0.84, 0.5178, 0.0526], ["Se", 0.508, 0.1862, 0.99], ["Se", 0.506, 0.1835, 0.1146], ["Mo", 0.0081, 0.8528, 0.0524], ["Se", 0.6721, 0.5159, 0.9913], ["Se", 0.6733, 0.5182, 0.1149], ["Mo", 0.0064, 0.3513, 0.0519], ["Se", 0.6734, 0.019, 0.99], ["Se", 0.6717, 0.0177, 0.1148], ["Al", 0.2098, 0.3047, 0.5478], ["O", 0.4943, 0.9539, 0.279], ["Al", 0.4629, 0.2914, 0.3035], ["O", 0.3504, 0.5011, 0.391], ["O", 0.5784, 0.0756, 0.4498], ["Al", 0.798, 0.2451, 0.5933], ["O", 0.6848, 0.8872, 0.6358], ["O", 0.0075, 0.0504, 0.4738], ["O", 0.301, 0.32, 0.4898], ["Al", 0.5908, 0.3393, 0.7761], ["O", 0.0551, 0.559, 0.785], ["Al", 0.4168, 0.0212, 0.4728], ["O", 0.7668, 0.1356, 0.3151], ["Al", 0.4006, 0.293, 0.6113], ["O", 0.7852, 0.2952, 0.3984], ["O", 0.4979, 0.2054, 0.8198], ["O", 0.7984, 0.1097, 0.4687], ["Al", 0.6402, 0.758, 0.6833], ["O", 0.4533, 0.1797, 0.6294], ["Mg", 0.2202, 0.5585, 0.3586], ["Al", 0.4694, 0.4564, 0.7122], ["O", 0.4106, 0.885, 0.672], ["O", 0.1108, 0.7709, 0.4142], ["O", 0.6193, 0.2098, 0.7378], ["Al", 0.8887, 0.0887, 0.2934], ["Al", 0.4157, 0.7517, 0.5033], ["O", 0.8634, 0.1357, 0.5792], ["Al", 0.2255, 0.8267, 0.6477], ["O", 0.8829, 0.0388, 0.7888], ["O", 0.146, 0.2462, 0.4113], ["Al", 0.7428, 0.8123, 0.352], ["O", 0.7014, 0.2461, 0.5409], ["Al", 0.2081, 0.6339, 0.8221], ["O", 0.5606, 0.9222, 0.3691], ["O", 0.8448, 0.7433, 0.3523], ["Al", 0.4334, 0.06, 0.2961], ["O", 0.7973, 0.9468, 0.3988], ["O", 0.4353, 0.7608, 0.5664], ["O", 0.3519, 0.7308, 0.7826], ["Al", 0.5365, 0.094, 0.7905], ["O", 0.864, 0.2854, 0.7616], ["Al", 0.5857, 0.3029, 0.5291], ["Al", 0.1681, 0.2704, 0.344], ["O", 0.194, 0.4728, 0.8264], ["Al", 0.9362, 0.8826, 0.5054], ["O", 0.9609, 0.2062, 0.2467], ["O", 0.3557, 0.5779, 0.4778], ["O", 0.5416, 0.6743, 0.8413], ["Al", 0.0238, 0.4378, 0.5238], ["O", 0.3262, 0.4613, 0.5703], ["O", 0.8957, 0.3819, 0.4801], ["O", 0.5756, 0.6817, 0.3652], ["Mg", 0.164, 0.7725, 0.5456], ["Al", 0.497, 0.6514, 0.4274], ["O", 0.9514, 0.4861, 0.6889], ["O", 0.7475, 0.4641, 0.7456], ["O", 0.3224, 0.9529, 0.3456], ["O", 0.3955, 0.5135, 0.7583], ["O", 0.7714, 0.7209, 0.7921], ["O", 0.2792, 0.9297, 0.5886], ["Al", 0.6591, 0.9711, 0.4305], ["O", 0.8525, 0.5623, 0.4109], ["O", 0.326, 0.7272, 0.4034], ["O", 0.8371, 0.9308, 0.5395], ["O", 0.8235, 0.8476, 0.7063], ["Mg", 0.3176, 0.1331, 0.7751], ["Al", 0.736, 0.2302, 0.4695], ["O", 0.3735, 0.7315, 0.2036], ["O", 0.133, 0.5065, 0.2346], ["Al", 0.9151, 0.4514, 0.4202], ["Al", 0.027, 0.627, 0.7288], ["O", 0.6081, 0.4614, 0.8281], ["O", 0.2092, 0.7221, 0.8735], ["O", 0.0944, 0.0246, 0.7402], ["Al", 0.8373, 0.9778, 0.6034], ["O", 0.8627, 0.7407, 0.4653], ["Al", 0.9799, 0.0513, 0.4029], ["O", 0.521, 0.3876, 0.5633], ["Al", 0.7391, 0.2635, 0.3362], ["Al", 0.4415, 0.0614, 0.5835], ["Al", 0.0563, 0.5152, 0.6349], ["Al", 0.0654, 0.1361, 0.7731], ["Al", 0.7781, 0.8693, 0.7674], ["O", 0.3789, 0.1537, 0.2644], ["O", 0.3079, 0.0546, 0.4377], ["O", 0.1212, 0.3854, 0.3233], ["O", 0.4503, 0.3134, 0.7403], ["O", 0.2213, 0.2196, 0.809], ["Al", 0.4518, 0.5186, 0.3336], ["Al", 0.7268, 0.5566, 0.4542], ["O", 0.6445, 0.0449, 0.8135], ["Al", 0.9426, 0.7491, 0.4038], ["Al", 0.6334, 0.9702, 0.3099], ["O", 0.061, 0.9523, 0.3962], ["Al", 0.2559, 0.4078, 0.4448], ["O", 0.6078, 0.8063, 0.7459], ["Mg", 0.2094, 0.1405, 0.4595], ["O", 0.0983, 0.3011, 0.7561], ["Al", 0.3407, 0.5277, 0.6312], ["O", 0.9787, 0.9783, 0.6295], ["O", 0.9352, 0.2697, 0.8445], ["O", 0.0669, 0.2997, 0.5186], ["O", 0.2782, 0.7019, 0.3084], ["O", 0.1842, 0.4872, 0.6502], ["Al", 0.7787, 0.6336, 0.7365], ["O", 0.7504, 0.9135, 0.297], ["Al", 0.2553, 0.3829, 0.7913], ["Al", 0.31, 0.6308, 0.2557], ["O", 0.326, 0.8433, 0.4879], ["O", 0.0675, 0.8912, 0.5415], ["O", 0.4731, 0.682, 0.6556], ["Al", 0.4773, 0.6833, 0.7847], ["Al", 0.0266, 0.3873, 0.7902], ["Mg", 0.5595, 0.1192, 0.6709], ["Al", 0.3464, 0.8381, 0.7352], ["O", 0.6324, 0.598, 0.7008], ["Al", 0.7935, 0.3416, 0.7133], ["O", 0.0129, 0.1119, 0.3372], ["Mg", 0.465, 0.4929, 0.5191], ["O", 0.7669, 0.6695, 0.8971], ["O", 0.4451, 0.1318, 0.5239], ["O", 0.9482, 0.7231, 0.7187], ["O", 0.2276, 0.1799, 0.5835], ["O", 0.144, 0.9221, 0.658], ["O", 0.7493, 0.2541, 0.6545], ["Al", 0.9084, 0.1104, 0.5144], ["O", 0.389, 0.4049, 0.6546], ["Al", 0.2071, 0.9391, 0.3925], ["O", 0.1871, 0.7442, 0.7097], ["Al", 0.1309, 0.9907, 0.5986], ["O", 0.8812, 0.3926, 0.2963], ["Al", 0.8107, 0.1445, 0.8027], ["Al", 0.0019, 0.9026, 0.6928], ["Al", 0.6673, 0.6344, 0.8451], ["O", 0.3781, 0.9871, 0.7634], ["O", 0.661, 0.3884, 0.4743], ["Al", 0.0209, 0.3637, 0.2712], ["O", 0.954, 0.409, 0.5846], ["Al", 0.5115, 0.8511, 0.6211], ["O", 0.5643, 0.0255, 0.6032], ["O", 0.5831, 0.5746, 0.459], ["O", 0.0867, 0.5198, 0.4103], ["O", 0.3375, 0.3181, 0.3309], ["O", 0.5769, 0.4695, 0.3136], ["Al", 0.3822, 0.8323, 0.35], ["O", 0.1256, 0.6088, 0.5052], ["O", 0.5714, 0.2215, 0.324], ["O", 0.3921, 0.5553, 0.2812], ["Al", 0.1854, 0.6817, 0.4431], ["O", 0.1215, 0.6804, 0.612], ["O", 0.5584, 0.8119, 0.4613], ["H", 0.1248, 0.5068, 0.1982], ["H", 0.6723, 0.5309, 0.3181], ["H", 0.4266, 0.8256, 0.212], ["H", 0.9043, 0.4858, 0.2961], ["H", 0.9772, 0.2622, 0.8745], ["H", 0.7825, 0.7453, 0.9173], ["H", 0.128, 0.7032, 0.8906], ["H", 0.5586, 0.3946, 0.8537]]}, "structure_after_r2scan": {"lattice_angstrom": [[11.46, 0.0, 0.0], [-5.73, 9.924, 0.0], [0.0, 0.0, 26.607]], "sites_fractional": [["Mo", 0.1557, 0.708, 0.0477], ["Se", 0.8207, 0.3732, 0.985], ["Se", 0.8218, 0.3737, 0.1101], ["Mo", 0.3217, 0.0404, 0.0477], ["Se", 0.9888, 0.7066, 0.9853], ["Se", 0.9883, 0.7072, 0.11], ["Mo", 0.1545, 0.207, 0.0476], ["Se", 0.8217, 0.8751, 0.9856], ["Se", 0.8213, 0.8735, 0.1097], ["Mo", 0.3227, 0.5405, 0.0477], ["Se", 0.9883, 0.2073, 0.9848], ["Se", 0.9881, 0.2073, 0.1101], ["Mo", 0.4883, 0.8729, 0.0476], ["Se", 0.1556, 0.5407, 0.9853], ["Se", 0.1549, 0.5404, 0.1094], ["Mo", 0.487, 0.372, 0.0487], ["Se", 0.1554, 0.0406, 0.9851], ["Se", 0.1548, 0.0404, 0.1101], ["Mo", 0.6547, 0.706, 0.047], ["Se", 0.3222, 0.3734, 0.9854], ["Se", 0.3203, 0.3732, 0.1107], ["Mo", 0.8216, 0.0413, 0.0477], ["Se", 0.4881, 0.7065, 0.9845], ["Se", 0.4903, 0.7066, 0.1096], ["Mo", 0.6546, 0.2067, 0.0479], ["Se", 0.3223, 0.8743, 0.9851], ["Se", 0.3221, 0.8745, 0.11], ["Mo", 0.8212, 0.5399, 0.0476], ["Se", 0.4883, 0.2072, 0.9855], ["Se", 0.4878, 0.2055, 0.1108], ["Mo", 0.9888, 0.8739, 0.0475], ["Se", 0.6516, 0.5361, 0.9859], ["Se", 0.655, 0.5404, 0.1103], ["Mo", 0.9878, 0.3733, 0.0473], ["Se", 0.6545, 0.0405, 0.9852], ["Se", 0.6546, 0.0397, 0.1103], ["Al", 0.2134, 0.2989, 0.549], ["O", 0.4933, 0.9443, 0.2824], ["Al", 0.4644, 0.286, 0.3032], ["O", 0.3556, 0.4963, 0.3913], ["O", 0.5822, 0.0699, 0.4511], ["Al", 0.8015, 0.2394, 0.595], ["O", 0.6884, 0.8803, 0.637], ["O", 0.0102, 0.0452, 0.4752], ["O", 0.304, 0.3145, 0.4909], ["Al", 0.5984, 0.3356, 0.7788], ["O", 0.0592, 0.5534, 0.7863], ["Al", 0.4208, 0.0157, 0.4742], ["O", 0.768, 0.1284, 0.3161], ["Al", 0.4048, 0.2873, 0.6127], ["O", 0.7874, 0.2884, 0.3991], ["O", 0.5047, 0.2006, 0.8221], ["O", 0.8014, 0.1032, 0.4704], ["Al", 0.6439, 0.7518, 0.6846], ["O", 0.4577, 0.1743, 0.6309], ["Mg", 0.223, 0.5543, 0.3585], ["Al", 0.4741, 0.451, 0.7142], ["O", 0.4145, 0.8773, 0.6733], ["O", 0.1144, 0.7662, 0.4158], ["O", 0.6253, 0.2057, 0.74], ["Al", 0.8909, 0.0823, 0.2943], ["Al", 0.42, 0.7454, 0.504], ["O", 0.8648, 0.1288, 0.5808], ["Al", 0.2296, 0.8207, 0.6491], ["O", 0.8893, 0.035, 0.7897], ["O", 0.1515, 0.2431, 0.412], ["Al", 0.7475, 0.8068, 0.3532], ["O", 0.706, 0.2412, 0.5423], ["Al", 0.2126, 0.6303, 0.8234], ["O", 0.5632, 0.9154, 0.3708], ["O", 0.8517, 0.7408, 0.3538], ["Al", 0.435, 0.0542, 0.2974], ["O", 0.8004, 0.9404, 0.4003], ["O", 0.4401, 0.7558, 0.5671], ["O", 0.3573, 0.7251, 0.7841], ["Al", 0.5416, 0.0884, 0.7924], ["O", 0.87, 0.2803, 0.7629], ["Al", 0.5899, 0.2973, 0.5303], ["Al", 0.17, 0.2652, 0.3445], ["O", 0.1992, 0.4696, 0.8287], ["Al", 0.94, 0.8768, 0.5066], ["O", 0.9636, 0.1992, 0.2477], ["O", 0.3597, 0.5713, 0.4784], ["O", 0.5497, 0.6681, 0.8428], ["Al", 0.0275, 0.431, 0.5249], ["O", 0.3303, 0.4547, 0.572], ["O", 0.9003, 0.375, 0.4808], ["O", 0.5809, 0.6753, 0.3658], ["Mg", 0.1697, 0.7665, 0.5467], ["Al", 0.5017, 0.6454, 0.4278], ["O", 0.9563, 0.4813, 0.6901], ["O", 0.7542, 0.46, 0.7473], ["O", 0.3264, 0.9501, 0.3477], ["O", 0.4004, 0.5084, 0.7603], ["O", 0.7781, 0.7176, 0.7927], ["O", 0.2837, 0.9234, 0.5899], ["Al", 0.6623, 0.965, 0.4317], ["O", 0.856, 0.5562, 0.4121], ["O", 0.329, 0.7209, 0.4035], ["O", 0.8419, 0.9253, 0.5414], ["O", 0.828, 0.8429, 0.7072], ["Mg", 0.3245, 0.1299, 0.7777], ["Al", 0.7395, 0.2239, 0.4709], ["O", 0.358, 0.7284, 0.2026], ["O", 0.1341, 0.5004, 0.2346], ["Al", 0.918, 0.4443, 0.4209], ["Al", 0.0312, 0.6216, 0.7301], ["O", 0.6203, 0.4582, 0.8316], ["O", 0.2131, 0.7284, 0.8711], ["O", 0.099, 0.02, 0.7411], ["Al", 0.8414, 0.9724, 0.6051], ["O", 0.8657, 0.7341, 0.4669], ["Al", 0.9823, 0.0454, 0.4043], ["O", 0.5251, 0.3818, 0.5646], ["Al", 0.7417, 0.2576, 0.3367], ["Al", 0.4459, 0.0552, 0.5852], ["Al", 0.0601, 0.5087, 0.636], ["Al", 0.0719, 0.132, 0.7741], ["Al", 0.7834, 0.8656, 0.7682], ["O", 0.3801, 0.1465, 0.2652], ["O", 0.3119, 0.0496, 0.4396], ["O", 0.1236, 0.3803, 0.3236], ["O", 0.4581, 0.3102, 0.7429], ["O", 0.2265, 0.215, 0.8106], ["Al", 0.4545, 0.5158, 0.3328], ["Al", 0.7298, 0.5498, 0.4548], ["O", 0.6497, 0.0381, 0.8143], ["Al", 0.9466, 0.7428, 0.4052], ["Al", 0.6355, 0.9625, 0.3116], ["O", 0.0658, 0.9493, 0.3982], ["Al", 0.2628, 0.4031, 0.4451], ["O", 0.6123, 0.8006, 0.7472], ["Mg", 0.2118, 0.1342, 0.4606], ["O", 0.1045, 0.2977, 0.7584], ["Al", 0.344, 0.5199, 0.6331], ["O", 0.9831, 0.9726, 0.6306], ["O", 0.9394, 0.2648, 0.8463], ["O", 0.0684, 0.2913, 0.5208], ["O", 0.2723, 0.6985, 0.3093], ["O", 0.1871, 0.4795, 0.6516], ["Al", 0.7842, 0.6291, 0.7375], ["O", 0.7534, 0.9072, 0.2984], ["Al", 0.2603, 0.3789, 0.794], ["Al", 0.3074, 0.6321, 0.2561], ["O", 0.3306, 0.8375, 0.4888], ["O", 0.0717, 0.8858, 0.5427], ["O", 0.4771, 0.6745, 0.6566], ["Al", 0.4832, 0.6784, 0.7869], ["Al", 0.0313, 0.3828, 0.7922], ["Mg", 0.5643, 0.114, 0.6728], ["Al", 0.3514, 0.8321, 0.7367], ["O", 0.637, 0.592, 0.7021], ["Al", 0.7991, 0.3369, 0.715], ["O", 0.0146, 0.1067, 0.3388], ["Mg", 0.4694, 0.4884, 0.5205], ["O", 0.7904, 0.679, 0.8959], ["O", 0.4498, 0.1258, 0.5256], ["O", 0.9528, 0.7179, 0.7191], ["O", 0.2321, 0.1741, 0.5846], ["O", 0.148, 0.916, 0.6591], ["O", 0.7538, 0.2494, 0.6562], ["Al", 0.9113, 0.1041, 0.5162], ["O", 0.3923, 0.3975, 0.6567], ["Al", 0.2107, 0.9347, 0.3942], ["O", 0.1916, 0.7394, 0.7115], ["Al", 0.1355, 0.9851, 0.5999], ["O", 0.8829, 0.3853, 0.2967], ["Al", 0.8161, 0.1399, 0.8044], ["Al", 0.0065, 0.898, 0.6936], ["Al", 0.6787, 0.6329, 0.8469], ["O", 0.3842, 0.9824, 0.7644], ["O", 0.6647, 0.3819, 0.4753], ["Al", 0.0233, 0.3576, 0.2712], ["O", 0.9576, 0.4031, 0.5857], ["Al", 0.5154, 0.8447, 0.6222], ["O", 0.5686, 0.0198, 0.6052], ["O", 0.5858, 0.5668, 0.4596], ["O", 0.0893, 0.5139, 0.4105], ["O", 0.3396, 0.3151, 0.3299], ["O", 0.5767, 0.4652, 0.3104], ["Al", 0.3842, 0.8278, 0.3502], ["O", 0.1305, 0.602, 0.5059], ["O", 0.5744, 0.218, 0.3243], ["O", 0.3944, 0.5624, 0.283], ["Al", 0.1885, 0.675, 0.4434], ["O", 0.1259, 0.6742, 0.6133], ["O", 0.5624, 0.805, 0.4622], ["H", 0.1223, 0.5101, 0.199], ["H", 0.6723, 0.5242, 0.3149], ["H", 0.4183, 0.8229, 0.2077], ["H", 0.9007, 0.4765, 0.2934], ["H", 0.9769, 0.2594, 0.8779], ["H", 0.8464, 0.7727, 0.9037], ["H", 0.1347, 0.7078, 0.8905], ["H", 0.5703, 0.3925, 0.8575]]}, "definitions": "The barrier for holes is the channel's valence edge less the insulator's, and that for electrons is the insulator's conduction edge less the channel's. By our own rule, the glass's valence edge passes over one filled level for every 20 anions, which in oxides usually puts it 0.2 to 0.7 eV under the highest, and with nitrogen can put it further. Its conduction edge passes over up to as many empty levels that are spread over fewer than ten atoms.", "run_times": ["r²SCAN and HSE06 on the channel in our DFT code, 2 runs (3 to 12 atoms): 10 to 58 s each on 16 vCPUs (AMD EPYC).", "melt, quench and vibrations of the glass with PET-MAD, 6 runs (125 atoms): 3,907 to 4,171 s each on 4 vCPUs (AMD EPYC).", "r²SCAN relaxation of the glass in our DFT code, 6 runs (125 atoms): 93 to 195 s each on 16 vCPUs (AMD EPYC).", "levels of the glass in our DFT code, once with HSE06 and twice with dielectric-dependent PBE0, 6 runs (125 atoms): 194 to 330 s each on 16 vCPUs (AMD EPYC).", "melt and quench of the film with PET-MAD, 16 runs (159 atoms): 2,422 to 4,992 s each on 4 vCPUs (AMD EPYC).", "relaxation of the sheet on the film with PET-MAD and D3, 16 runs (195 atoms): 284 to 959 s each on 4 vCPUs (AMD EPYC, Intel Xeon).", "r²SCAN+rVV10 relaxation of the stack in our DFT code, 16 runs (195 atoms): 62 to 202 s each on 16 vCPUs (AMD EPYC, Intel Xeon)."]}